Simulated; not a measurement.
{"formula": "LaSc3(BO3)4", "space_group": "C2/c", "property": "refractive index and optical absorption", "method": {"name": "r²SCAN by independent particles, moved to HSE06's gap, without excitons, local fields, phonons or spin–orbit coupling", "program": "dft", "known_error": "In our tests on 54 crystals with direct gaps over 1.2 eV, it missed the refractive index measured below the gap by 3% on average, while Abbe numbers were about a quarter too high, and absorption near the edge was often only half the measured."}, "notes": ["r²SCAN misplaces the f levels of La, so the transitions from or to them are unreliable.", "The onsets share the error of HSE06's gap. In our tests on 19 crystals other than halides to which it gave over 6 eV, HSE06 missed the measured gap, mostly an edge of absorption, by 0.65 eV on average, and was usually too narrow.", "The remaining notes are on the crystal's structure and ground state.", "The gap in r²SCAN is typically 20 to 30% too narrow, by our tests."], "structure": {"cell": {"a": 7.732, "b": 9.886, "c": 12.071, "beta": 105.33}, "sites": [["La", "4e", 0, 0.0372, 0.25], ["Sc", "4e", 0, 0.575, 0.25], ["Sc", "8f", 0.0487, 0.2509, 0.5258], ["B", "8f", 0.2014, 0.3056, 0.2258], ["B", "8f", 0.246, 0.025, 0.0002], ["O", "8f", 0.0684, 0.24, 0.1468], ["O", "8f", 0.0994, 0.0922, 0.9334], ["O", "8f", 0.11, 0.4062, 0.9313], ["O", "8f", 0.1634, 0.2716, 0.7061], ["O", "8f", 0.2025, 0.4428, 0.2417], ["O", "8f", 0.245, 0.1145, 0.4934]], "relaxed_in": "r²SCAN", "starting_structure": "a measured one from the Crystallography Open Database"}, "values": {"refractive_index_at_long_wavelengths": 1.8, "electronic_permittivity": 3.22, "refractive_index_at_589_nm": 1.82, "refractive_index_at_589_nm_by_polarisation": {"at 31° from c": 1.77, "along b": 1.84, "at 46° from a": 1.84}, "birefringence_at_long_wavelengths": 0.071, "birefringence_at_589_nm": 0.074, "abbe_number": 53, "onset_of_direct_absorption_at_1_per_μm_eV": 6.65, "onset_above_band_gap_eV": 0.21, "onset_of_direct_absorption_at_10_per_μm_eV": 6.88, "direct_absorption_at_589_nm_per_μm": 0, "efficiency_of_an_ideal_solar_cell_0.5_μm_thick_by_direct_absorption_percent": 0.0}, "measured": ["Measured on LaSc3(BO3)4 (phase not stated): refractive index 1.828 (single crystal, at 1000 nm, along z).", "Measured on LaSc3(BO3)4 (phase not stated): refractive index 1.8272 (single crystal, at 1000 nm, along y)."], "ground_state": {"method": "r²SCAN", "program": "dft", "energy_above_hull_meV_per_atom": 0, "magnetic_order": "none"}, "notes_on_the_results": {"notes": ["Every transition is moved up by 1.50 eV, which makes the least direct gap 6.52 eV, as in HSE06. The band gap in HSE06 is 6.44 eV, and without phonons nothing is absorbed between the two.", "The transition across r²SCAN's least direct gap, at Γ, is weak: its Kane energy 2|p|²/m is 0.01 eV, as a mean over polarisations. That is summed over the 3 transitions within about 0.03 eV of the lowest. The first transition at that point whose mean Kane energy is 1 eV or more lies 1.26 eV higher.", "Some polarisation reaches 1 per μm at 6.61 eV, and at 6.74 eV all of them do, a spread of 0.13 eV. The first polarisation lies along b and the last at 37° from a, 90° apart.", "Up to 14 eV, the mean ε₂, smoothed, has peaks of 3.8 at 8.2 eV and 4.7 at 10.5 eV."]}, "run_times": {"this_property": ["HSE06 single point with band energies (40 atoms, 12 k-points, bands at 5 k-points): 44 s on 16 vCPUs (AMD EPYC).", "r²SCAN single point with independent-particle optics, 2 runs (40 atoms, 45 k-points): 21 s (1 k-point for the optics, 122 empty bands) and 13 min (158 empty bands) on 16 vCPUs (AMD EPYC).", "Together these used 3.7 vCPU-hours."]}}